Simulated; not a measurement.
{"formula": "ZnO", "space_group": "P6_3mc", "property": "sound speeds, the Debye temperature, and rough estimates of the thermal conductivity", "method": {"name": "Christoffel's equation for sound, starting from the crystal as relaxed in BEEF-vdW", "program": "VASP 6.6.1", "run_in": "BEEF-vdW", "by_quantity": ["Debye temperature, longitudinal speed of sound, transverse speed of sound: BEEF-vdW, from the elastic constants"], "in_general": "The elastic constants, from strained cells in the ground state's own method, give the speeds and the Debye temperature. Cahill's model gives the conductivity of a glass, and Slack's formula a rough one for the crystal, with no scattering calculated and the anharmonicity guessed from Poisson's ratio. In our test on 51 measured crystals, with r²SCAN's elastic constants, Slack's was typically off by a factor of 2.6, either way. The ground state's own program gives the stresses. Our own scripts fit the elastic constants to them, and apply the published formulas."}, "values": {"longitudinal_sound_speed_of_a_polycrystal_in_km/s": 5.78, "shear_sound_speed_of_a_polycrystal_in_km/s": 2.82, "Debye_mean_of_the_sound_speeds_in_km/s": 3.16, "highest_sound_speed_in_any_direction_in_km/s": 6.04, "lowest_sound_speed_in_any_direction_in_km/s": 2.65, "acoustic_impedance_of_a_polycrystal_in_MRayl": 31.2, "Debye_temperature_from_the_elastic_constants_in_K": 405, "least_lattice_thermal_conductivity_at_300_K_by_Cahill's_model_in_W/(m_K)": 1.02, "lattice_thermal_conductivity_at_300_K_by_Slack's_formula_in_W/(m_K)": 5.8}, "structure": {"cell": {"a": 3.294, "c": 5.329}, "sites": [["Zn", "2b", "1/3", "2/3", 0], ["O", "2b", "1/3", "2/3", 0.3785]], "relaxed_in": "BEEF-vdW", "starting_structure": "a measured one from the Crystallography Open Database"}, "notes_on_the_results": {"notes": ["Sound, from the elastic constants by VASP's BEEF-vdW: in a polycrystal 5.78 km/s lengthwise and 2.82 in shear, from a bulk modulus of 123 GPa, a shear modulus of 42.8 GPa and a density of 5.40 g/cm³. Its acoustic impedance is 31.2 MRayl.", "The three waves' speeds in km/s are 5.85, 2.80 and 2.65 along a; 6.04, 2.65 and 2.65 along c. Over all directions they range from 2.65 to 6.04.", "Debye temperature: 405 K, from a mean speed of 3.16 km/s, which is over the single crystal's directions and weights the slowest waves most.", "Cahill's model gives 1.02 W/(m K) at 300 K for the conductivity that its lattice would have as a glass, which is roughly the least that it could have.", "Slack's formula gives 5.8 W/(m K) at 300 K, for 4 atoms in the primitive cell and a Grüneisen parameter of 2.09, which is only guessed from Poisson's ratio, 0.34. No scattering of phonons was calculated."]}, "run_times": {"this_calculation": ["The learned potential PET-OMat, finite-difference Hessian to precondition DFT's relaxation, 4 runs (4 atoms): 6 to 8 s each on 4 vCPUs (AMD EPYC), summing to 28 s.", "VASP, BEEF-vdW relaxation in a fixed cell for the elastic constants, 4 runs (4 atoms, 1,352 k-points): from 56 s to 2.9 min (both of those: 3 steps) on 16 vCPUs, summing to 7.5 min.", "Together these used 2.0 vCPU-hours."]}}